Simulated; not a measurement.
{"formula": "MnRh7", "space_group": "Fm-3m", "property": "magnetocrystalline anisotropy and orbital moments", "method": {"name": "r²SCAN with spin–orbit coupling, in the projected form, by second variation, summed by tetrahedra", "program": "dft", "known_error": "On 20 ferromagnetic metals in our tests, given their measured structures and orders, it had the measured easy direction for 16 and the anisotropy constant within a factor of two for 10, but another order can reverse its sign. r²SCAN has no unique form for spins that can tilt. On 60 random magnets with small cells, in the DFT code but with smearing, older PAW data and coarser k-meshes, the spin–orbit part in its multicollinear form, which we trust less, differed from the projected form's by a median of 21%, and had the other sign for 6. In the projected form, second variation came within 10% of self-consistent runs for 56 of the 58 of those that had both."}, "notes": ["The anisotropy is for 0 K, and includes the dipolar energy. We haven't tested the orbital moments against measurements.", "An element's sites are numbered as they come in the structure.", "The remaining notes are on the crystal's structure and ground state.", "r²SCAN can give a metal moments that are too large, or that the real one lacks, and can choose the wrong order."], "caution": "The crystal's structure or ground state is in some doubt; see the notes after the results.", "structure": {"cell": {"a": 7.603}, "sites": [["Mn", "4a", 0, 0, 0], ["Rh", "4b", 0.5, 0.5, 0.5], ["Rh", "24d", 0, 0.25, 0.25]], "relaxed_in": "r²SCAN", "starting_structure": "a calculated one from the Open Quantum Materials Database"}, "values": {"anisotropy_constant_MJ_per_m3": 0.27, "anisotropy_energy_meV_per_magnetic_atom": 0.18, "easy_axis": "c", "direction_is_clear_of_the_k_point_error": true, "orbital_moments_μB": {"spins along c": {"Mn": 0.023, "Rh1": 0.006, "Rh2": -0.006}, "spins along a": {"Mn": 0.023, "Rh1": 0.002, "Rh2": -0.001}}}, "ground_state": {"method": "r²SCAN", "program": "dft", "energy_above_hull_meV_per_atom": 0, "magnetic_order": "antiferromagnetic"}, "notes_on_the_results": {"notes": ["In the calculated order, spins are opposed in 2/3 of the Mn–Mn pairs at 5.38 Å and in none at 7.60 Å. The real crystal's pattern can be another.", "Spin–orbit coupling is added to the collinear state by second variation. In r²SCAN the spin moments within atomic spheres are Mn ±3.85; Rh1 ±0.06; Rh2 ±0.10 and 0.00 μB.", "The easy axis is c. Spins at right angles to it, along a, cost 0.184 meV per magnetic atom more, so K = 0.269 MJ/m³, to within about 0.035 from the k-points and how they are summed. The order has less symmetry than the crystal, and this is for the domain whose spins are reversed by the shortest step along [011] and kept by that along [110].", "In meV per magnetic atom, the energy along a less that along c is made of +0.189 from spin–orbit coupling in second variation with smearing, +0.032 from removing the smearing and −0.037 from the dipolar fields between the atoms (without a sample's shape). Half the change in each element's spin–orbit energy is Mn −0.063, Rh +0.234. That splits what two elements cause together equally between them, and would add up to the first part if second order were exact.", "Orbital moments are means over a site's atoms, projected on orthogonalised (Löwdin) atomic orbitals, in second variation, and positive where parallel to the atom's spin.", "The dipolar part is summed over the spin density of the run without spin–orbit coupling. It leaves out each atom's field on itself, taking an atom to be all the points that lie nearest to it. With touching spheres as the atoms, it would be −0.038 meV per magnetic atom, in place of −0.037.", "In its projected form, r²SCAN sees the spin density only along the direction that is being tested, so a tilt of the spins away from that direction has no exchange field.", "The finest k-mesh has 1,960 points. The directions' energies are summed on it by tetrahedra, which have no smearing but converge more slowly with the k-mesh. The density, the spin and orbital moments and the elements' shares have a Gaussian smearing of 0.1 eV. The PAW data and the cutoff, of 528 eV, are the defaults of the DFT code.", "The remaining notes are on the crystal's structure and ground state.", "In its magnetic order, a distortion strains the crystal by up to 0.2%, which is averaged out in the structure that is given."]}, "run_times": {"this_property": ["r²SCAN single point (16 atoms, 245 k-points, spin-polarised): 56 s on 8 vCPUs (Intel Xeon).", "NumPy and SciPy, dipolar sum over the spin density: 13 s on 8 vCPUs (Intel Xeon).", "r²SCAN single point with force-theorem magnetic anisotropy, continued from the converged state (16 atoms, 245 k-points, 1,960-point k-mesh for the non-self-consistent bands, spin-polarised): 13 min on 8 vCPUs (Intel Xeon).", "Together these used 1.9 vCPU-hours."]}}